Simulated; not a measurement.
{"step": "Al(CH3)3Cl* + ZrCpCl2* → Zr(CH3)CpCl2* + Al(CH3)2Cl*", "abbreviations": {"Cp": "cyclopentadienyl, C5H5"}, "face": "D0₂₃-ZrAl₃(110)", "about": "Part of a network of reactions for the thermal atomic layer deposition of ZrAl3 on itself. The slab was cut from the crystal at rev-vdW-DF2's lattice (a = 4.007, c = 17.296 Å), and is 8.6 Å thick, with its lowest 57% of atoms held and Al outermost. In rev-vdW-DF2 it had the lowest surface energy of 26 endings of 5 low-index faces that aren't polar, each in its smallest cell, at chemical potentials midway between those of the film's equilibria with its two neighbouring solids. In rev-vdW-DF2's tests of this slab with Cl, CO and an adatom, a finer k-mesh than the energies' moved an energy of adsorption by up to 0.03 eV (1.9%), a wider cell (where the site was the same) by 0.01 eV (0.7%), and more held layers by 0.05 eV (3.6%), where the percentages are of those energies' mean size. The film is taken to be this form of the crystal, though it may grow in another, or be amorphous.", "method": "Plane-wave PAW DFT in our DFT code. rev-vdW-DF2 made the structures and vibrations, from starts that learned potentials proposed, and r²SCAN+rVV10, optB88-vdW and RPBE are single points on those structures. optB88-vdW is close kin to rev-vdW-DF2, so their agreement shows little, and RPBE has no dispersion, so it binds large fragments too weakly. A star marks what is adsorbed. Each fragment is alone in its cell on a clean face, where a film that grows is crowded and rough. Energies are electronic, with no zero-point energy unless they say so. The slab is Al110Zr30, with its lowest 80 atoms held, in a cell of 2.45 nm² by 27.5 Å, with a dipole correction. Its k-mesh is 2×2 shifted for structures and 2×2 shifted for energies, which are extrapolated from a Gaussian smearing of 0.2 eV. Each energy had a search for lower electronic states. rev-vdW-DF2's also tested for a magnet, and the other methods have spin only where it found one. Wavenumbers are with the slab held still, so by the reduced mass the stretch of a bond to one of its atoms is too low, by up to about half where that atom is much the lighter. Reactants and products are each at their lowest found, and apart, from runs that aren't among those timed here. For a metal complex that any cycle doses, a whole silane, H2, O2, O3 and N2O, that is only among the forms in which it lands from the gas. Atoms count as bonded within 1.22 times the sum of their covalent radii plus 0.1 Å, and hollows of different stacking aren't told apart.", "search": "The learned potential PET-MAD began 36 scans and 80 guesses with the bonds half made, and refined the lowest, which it also tried at 24 other places. Another learned potential climbed from 32 copies of the lowest tops. DFT tried 3 of the lowest paths, and a lower one may exist. Moves between sites and conformers are taken to be faster than the step. One calculator jumped between all these structures, which is the likely cause of any warning on its trajectory's energy.", "known_errors": ["Against 15 barriers of small molecules on Ru, Rh, Ir and NiAl, derived from measurements (three are those of functionals that match molecular beams, one of them RPBE), the mean absolute error was 0.41 eV (46% of the mean size) in rev-vdW-DF2, 0.50 (55%) in r²SCAN+rVV10, 0.35 (39%) in optB88-vdW and 0.16 (18%) in RPBE. On average rev-vdW-DF2 put the 7 from the gas 0.56 eV (77%) too low, the 5 splittings on the surface 0.29 eV (31%) too low and the 3 recombinations 0.28 eV (22%) too high. In rev-vdW-DF2, 29 differences between them of over 0.2 eV (0.87 on average) were 58% off, and 86% had the right sign. So rev-vdW-DF2 missed our pass mark (0.2 eV and 25%, with differences under 50% off and 85% right in sign). RPBE met it. Trends between faces are barely tested. No measured case had a halogen, a precursor or a large ligand, or was on Mo or a silicide.", "In all 26 whole reactions that were checked against tabulated enthalpies (of metal halides, carbonyls and RuO₄), all four methods put the way from the gaseous precursor to the film too far uphill, by a mean 1.6 to 1.9 eV a molecule (47% to 57% of the mean size). Their spread doesn't show this error, and how it's shared among the steps is unknown.", "A random 162 steps were searched again on PET-MAD alone, about three times as hard and from another seed. In rev-vdW-DF2 its top was over 0.1 eV lower (about 14% of a typical barrier) in 24, and that much higher in 11. Only 10 of the lower ones were converged saddles that lead to the products, and those were at most 0.5 eV lower.", "As a test of the program alone, VASP made r²SCAN+rVV10 single points on the same structures for 1099 steps of smaller fragments without spin. Its barriers differed from our DFT code's by a mean 0.004 eV (0.6% of their mean size), and by at most 0.03."], "outcome": "The top is a saddle that was converged on DFT's forces, with a negative curvature along its mode. DFT relaxations from its two sides gave the structures before and after it. Those could stop at 0.05 eV/Å, so either may be a shelf and no true minimum.", "top_above_the_reactants_eV": {"r²SCAN+rVV10": 1.09, "optB88-vdW": 1.0, "RPBE": 1.41}, "reaction_energy_eV": {"rev-vdW-DF2": -0.21, "r²SCAN+rVV10": -0.29, "optB88-vdW": -0.09, "RPBE": 0.27, "range": "0.56 eV, 260% of their mean size (0.20 eV without RPBE)", "signs": "differ, but only by RPBE's"}, "rates": {"about": "By transition-state theory, at kT/h over the highest in free energy of the top and the two sides, with no tunnelling, diffusion or count of equivalent paths. Where two fragments meet, a constant is per site, and is to be multiplied by both coverages. The adsorbate's atoms vibrate harmonically on a rigid slab, with imaginary modes and those under 50 cm⁻¹ raised to that, which understates the entropy of what is loosely bound.", "°C": [200, 300, 400], "forward": {"rev-vdW-DF2_zero_point_change_to_the_top_eV": 0.01, "rev-vdW-DF2_prefactor_over_the_top_at_300_°C_per_s": "6.9e+11", "log10_rate_constant_per_s": {"rev-vdW-DF2": [0.8, 2.7, 4.1], "r²SCAN+rVV10": [0.1, 2.2, 3.6], "optB88-vdW": [1.1, 3.0, 4.3], "RPBE": [-3.2, -0.6, 1.2], "range": [4.3, 3.6, 3.1], "range_without_RPBE": [1.0, 0.8, 0.7]}}, "backward": {"rev-vdW-DF2_zero_point_change_to_the_top_eV": 0.0, "rev-vdW-DF2_prefactor_over_the_top_at_300_°C_per_s": "2.0e+13", "log10_rate_constant_per_s": {"rev-vdW-DF2": [0.1, 2.4, 4.1], "r²SCAN+rVV10": [-1.4, 1.2, 3.0], "optB88-vdW": [1.7, 3.7, 5.1], "RPBE": [1.2, 3.3, 4.8], "range": [3.1, 2.5, 2.1], "range_without_RPBE": [3.1, 2.5, 2.1]}}}, "in_rev-vdW-DF2": {"apart": {"Al(CH3)3Cl*": "C to 1 Al; Cl to 1 Al", "ZrCpCl2*": "Zr to 5 Al; Cl to 1 Al (×2)", "Al(CH3)2Cl*": "Al to 3 Al and 1 Zr; C to 1 Al; Cl to 1 Al", "Zr(CH3)CpCl2*": "Zr to 4 Al and 1 Zr; C to 1 Al; Cl to 1 Al (×2)"}, "along_the_path": {"before": {"eV_against_the_top_on_the_structures_mesh": -0.92, "parting_Al1–C2_Å": 1.99, "forming_C2–Zr15_Å": 5.71, "bonded": "Cl to 1 Al (×3); Zr to 4 Al and 1 Zr"}, "top": {"eV_against_the_top_on_the_structures_mesh": 0.0, "parting_Al1–C2_Å": 2.68, "forming_C2–Zr15_Å": 2.37, "bonded": "Cl to 1 Al (×3); Zr to 2 Al and 1 Zr"}, "after": {"eV_against_the_top_on_the_structures_mesh": -0.77, "parting_Al1–C2_Å": 4.33, "forming_C2–Zr15_Å": 2.28, "bonded": "Al to 2 Al and 1 Zr; C to 1 Al; Cl to 1 Al (×3); Zr to 4 Al and 1 Zr"}}, "at_the_top": {"bonds_to_the_slab_Å": {"Cl14–Al(s)": [2.36], "Zr15–Al(s)": [3.19, 3.2], "Zr15–Zr(s)": [3.38], "Cl26–Al(s)": [2.32], "Cl27–Al(s)": [2.29]}, "own_bonds_Å": {"Al1–C6": 1.96, "Al1–C10": 1.96, "Al1–Cl14": 2.4, "C2–Zr15": 2.37, "Zr15–C16": 2.55, "Zr15–C18": 2.52, "C16–C18": 1.43, "Zr15–C20": 2.52, "C18–C20": 1.41, "Zr15–C22": 2.54, "C20–C22": 1.43, "Zr15–C24": 2.58, "C16–C24": 1.42, "C22–C24": 1.42, "Zr15–Cl26": 2.65, "Zr15–Cl27": 2.7}, "bader_charge_e": -1.07, "bader_charges_e": {"Al1": 2.16, "C2": -0.5, "C6": -0.71, "C10": -0.72, "Cl14": -0.89, "Zr15": 1.73, "C16": -0.16, "C18": -0.14, "C20": -0.13, "C22": -0.16, "C24": -0.15, "Cl26": -0.8, "Cl27": -0.8}, "work_function_eV": {"clean": 4.21, "with_it": 4.03}, "d_band_centre_of_the_bonded_atoms_when_clean_eV": 1.24, "largest_move_of_a_slab_atom_Å": 0.14, "wavenumbers_cm-1": "69i 28 36 39 52 55 64 71 78 91 101 110 121 130 137 143 151 158 171 178 199 214 226 236 237 249 266 270 301 303 402 534 589 593 594 643 664 687 695 699 728 792 797 808 829 829 886 891 951 999 1013 1050 1054 1124 1173 1182 1245 1338 1359 1361 1383 1393 1395 1396 1402 1419 1434 2798 2921 2934 2996 3003 3010 3011 3011 3075 3102 3129 3134 3140 3152", "structure_Å": "Al1 0.00 0.00 3.22; C2 -1.56 2.12 2.73; H3 -0.65 2.72 2.76; H4 -1.83 1.72 3.72; H5 -1.50 1.31 1.97; C6 -1.36 -0.89 4.31; H7 -2.17 -1.30 3.69; H8 -1.82 -0.21 5.04; H9 -0.90 -1.73 4.86; C10 1.53 1.16 3.56; H11 1.28 1.97 4.27; H12 2.37 0.58 3.97; H13 1.89 1.64 2.63; Cl14 1.12 -1.97 2.45; Zr15 -3.47 3.29 1.94; C16 -5.62 3.33 3.29; H17 -6.37 2.56 3.11; C18 -4.54 3.23 4.22; H19 -4.31 2.37 4.84; C20 -3.81 4.44 4.15; H21 -2.91 4.67 4.72; C22 -4.44 5.28 3.19; H23 -4.11 6.28 2.91; C24 -5.56 4.60 2.68; H25 -6.26 4.98 1.93; Cl26 -1.54 5.11 2.02; Cl27 -4.16 0.71 2.32; Al(s) 1.00 -2.11 0.10; Zr(s) -3.94 3.32 -1.41; Al(s) -3.91 0.75 0.05; Al(s) -1.48 4.55 -0.22"}}, "notes": ["Whatever has over nine atoms other than H is in a wider cell than the rest. Each energy is taken against its own cell's clean slab."], "run_times": ["a search for a fragment's poses with the learned potential PET-MAD (154 atoms): 1,150 s on 16 vCPUs (AMD EPYC).", "a search for a step's saddles with the learned potential PET-MAD (167 atoms): 9,907 s on 16 vCPUs (AMD EPYC).", "rev-vdW-DF2 search for a saddle and its ends in our DFT code, with the learned potential PET-MAD choosing the steps, 2 runs (167 atoms): 586 to 2,574 s each on 16 vCPUs (AMD EPYC).", "rev-vdW-DF2 relaxation of a slab in our DFT code (140 atoms): 65 s on 16 vCPUs (AMD EPYC).", "rev-vdW-DF2 single point on a slab in our DFT code, with a search for lower electronic states, 3 runs (140 to 167 atoms): 54 to 1,133 s each on 16 vCPUs (AMD EPYC, Intel Xeon).", "r²SCAN+rVV10 single point on a slab in our DFT code, with a search for lower electronic states, 2 runs (140 to 167 atoms): 247 to 318 s each on 16 vCPUs (AMD EPYC, Intel Xeon).", "optB88-vdW single point on a slab in our DFT code, with a search for lower electronic states, 2 runs (140 to 167 atoms): 66 to 87 s each on 16 vCPUs (AMD EPYC, Intel Xeon).", "RPBE single point on a slab in our DFT code, with a search for lower electronic states, 2 runs (140 to 167 atoms): 33 to 71 s each on 16 vCPUs (AMD EPYC, Intel Xeon).", "searches for saddles and their ends with a learned potential, and not DFT (167 atoms): 23 s on one shared H100.", "rev-vdW-DF2 force constants of an adsorbate by finite differences in our DFT code, 5 runs (167 atoms): 1,221 to 3,991 s each on 16 vCPUs (AMD EPYC, Intel Xeon)."]}